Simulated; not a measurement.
{"formula": "Fe2SnSb2", "space_group": "C2/c", "property": "Bader charges", "method": {"name": "r²SCAN, with Bader's analysis of the density", "program": "our DFT code", "known_error": "In our tests on over 100 crystals, our DFT code's and VASP's mean charges of an element differed by 0.01 e in the median, and by about 0.3 e at most, in perchlorates, where our DFT code's match a calculation with all the electrons."}, "notes": ["A Bader charge is not an oxidation state: in a salt it's usually smaller, and in an alloy it also counts how the atoms share the space.", "Our own script averages the atoms' charges, and gives any maximum of the density on a bond between two like atoms of a non-metal or metalloid to those atoms.", "Electrons between the atoms, as in an electride, count as an atom's unless the density has a maximum there.", "The values leave out spin–orbit coupling.", "The remaining notes are on the crystal's structure and ground state.", "r²SCAN puts the magnetic metals Cr, Fe and Co too low in energy beside many of their compounds, so one that has been made can seem unstable, most of all where that element is among its competing phases.", "r²SCAN can give a metal moments that are too large, or that the real one lacks, and can choose the wrong order."], "structure": {"cell": {"a": 11.45, "b": 6.902, "c": 6.56, "beta": 125.78}, "sites": [["Fe", "8f", 0.0794, 0.2431, 0.4798], ["Sn", "4e", 0, 0.5947, 0.25], ["Sb", "8f", 0.1742, 0.0828, 0.236]], "relaxed_in": "r²SCAN", "starting_structure": "a calculated one from the Alexandria database"}, "values": {"mean_charges_e": {"Fe": 0.1, "Sn": 0.17, "Sb": -0.19}, "mean_basin_volumes_Å3": {"Fe": 13.6, "Sn": 24.4, "Sb": 26.7}}, "ground_state": {"method": "r²SCAN", "program": "our DFT code", "energy_above_hull_meV_per_atom": 175, "magnetic_order": "antiferromagnetic"}, "run_times": {"this_property": ["Our DFT code, r²SCAN single point with Bader charges (10 atoms, 432 k-points, spin-polarised): 1.9 min on 16 vCPUs (AMD EPYC)."]}}